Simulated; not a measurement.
{"formula": "MgRhZn2", "space_group": "I4/mmm", "property": "relaxed structure and formation energy", "method": {"name": "r²SCAN", "program": "dft", "known_error": "On alloys and other crystals with few anions or none in our tests, it missed measured formation enthalpies by 0.05 eV per atom and volumes by 1.5% on average. Its competing phases and elements may have used one too. Put on one zero, their energies agreed within 0.13 meV per atom in nine of ten, but about one magnetic run in fifty ended in another state."}, "notes": ["A learned potential took the relaxation's first steps, and DFT finished it. No distortion of lower symmetry was looked for, except any that an order of spins or orbitals brings, so the crystal may be unstable against one.", "The hull is built from a list of measured and predicted phases of these elements, in the same method. Most of those were relaxed by a learned potential and then loosely by DFT, which in a few left the potential's cell as it was.", "In our tests the cohesive energies of 22 transition metals missed by 0.4 eV per atom on average, and a compound carries its elements' errors in proportion.", "The states at the Fermi level are averaged over about 0.1 eV.", "The formation energy is relative to hcp Mg, fcc Rh and hcp Zn."], "caution": "Some of these results are doubtful; see the notes after them.", "structure": {"cell": {"a": 3.748, "c": 8.119}, "sites": [["Mg", "2a", 0, 0, 0], ["Rh", "2b", 0, 0, 0.5], ["Zn", "4d", 0, 0.5, 0.25]], "relaxed_in": "r²SCAN", "before_relaxation": {"source": "a calculated one from the Alexandria database", "space_group": "I4/mmm", "cell": {"a": 3.773, "c": 8.282}, "sites": [["Mg", "2a", 0, 0, 0], ["Rh", "2b", 0, 0, 0.5], ["Zn", "4d", 0, 0.5, 0.25]]}}, "values": {"formation_energy_eV_per_atom": -0.403, "energy_above_hull_meV_per_atom": 18, "cohesive_energy_eV_per_atom": 2.93, "band_gap_eV": 0.0, "states_at_fermi_level_per_eV_per_atom": 0.35, "unenhanced_sommerfeld_coefficient_mJ_per_K2_per_mol_of_atoms": 0.82, "density_g_per_cm3": 7.51, "volume_Å3_per_atom": 14.25, "magnetic_order": "none", "dimensions_of_bonding": 3, "is_polar": false, "nearest_neighbours_Å": {"Mg–Rh": 2.65, "Zn–Zn": 2.65}, "neighbours": {"Mg": "4 Rh at 2.65 Å and 8 Zn at 2.76 Å [cuboctahedron]", "Rh": "4 Mg at 2.65 Å and 8 Zn at 2.76 Å [cuboctahedron]", "Zn": "4 Zn at 2.65 Å, 4 Mg at 2.76 Å and 4 Rh at 2.76 Å [cuboctahedron]"}, "shortest_distances_of_other_pairs_Å": {"Mg–Mg": 3.75, "Rh–Rh": 3.75}, "lowest_mixture_of_other_formulas": [{"formula": "Mg2RhZn3", "space_group": "R-3m", "share_of_atoms": 0.6, "formation_energy_eV_per_atom": -0.399, "structure_is_from": "Alexandria"}, {"formula": "MgRh3Zn4", "space_group": "P4/mmm", "share_of_atoms": 0.4, "formation_energy_eV_per_atom": -0.454, "structure_is_from": "Alexandria"}], "energy_above_that_mixture_meV_per_atom": 18}, "notes_on_the_results": {"notes": ["Learned potentials relaxed some other structures of this formula and put them higher, and DFT didn't calculate them, so one may still be lower. The nearest is in space group Fm-3m, and is estimated to lie about 50 meV per atom higher.", "The relaxed crystal is itself among the listed phases, one from Alexandria.", "No lower state came from starting with parallel or opposed spins."]}, "run_times": {"relaxation_and_ground_state": ["The learned potential PET-MAD, first guess at the structure, which DFT may not use (4 atoms): 9 s on 4 vCPUs (AMD EPYC).", "r²SCAN single point, 8 runs: from 6 s (4 atoms, 147 k-points, spin-polarised) to 12 s (8 atoms, 300 k-points, spin-polarised, light settings) on 4 vCPUs (AMD EPYC), summing to 75 s.", "r²SCAN relaxation (4 atoms, 800 k-points, 5 steps): 13 s on 4 vCPUs (AMD EPYC).", "r²SCAN relaxation (4 atoms, 3,888 k-points, 5 steps): 11 s on 16 vCPUs (AMD EPYC).", "r²SCAN single point with band energies (4 atoms, 864 k-points, bands at 336 k-points): 11 s on 4 vCPUs (AMD EPYC).", "Together these used 10 vCPU-minutes."]}}